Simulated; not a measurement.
{"formula": "Sr2Ir", "space_group": "C2/m", "property": "relaxed structure and formation energy", "method": {"name": "r²SCAN", "program": "our DFT code", "known_error": "On alloys and other crystals with few anions or none in our tests, it missed measured formation enthalpies by 0.05 eV per atom and volumes by 1.5% on average. Its competing phases and elements may have used any of our builds. Put on one zero, their energies agreed within 0.13 meV per atom in nine of ten, but about one magnetic run in fifty ended in another state."}, "notes": ["A learned potential took the relaxation's first steps, and DFT finished it. No distortion of lower symmetry was looked for, except any that an order of spins or orbitals brings, so the crystal may be unstable against one.", "The values with spin–orbit coupling rest on a further run, with no atom moved. All the others leave it out. In our tests on six compounds, our DFT code and VASP differed by 0.01 eV per atom on average in the coupling's effect on the formation energy.", "The hull is built from a list of measured and predicted phases of these elements, in the same method. Most of those were relaxed by a learned potential and then loosely by DFT, which in a few left the potential's cell as it was.", "In our tests the cohesive energies of 22 transition metals missed by 0.4 eV per atom on average, and a compound carries its elements' errors in proportion.", "The states at the Fermi level are averaged over about 0.1 eV.", "A label such as Sr1 counts that element's sites, in the structure's order.", "The formation energy is relative to fcc Sr (ferromagnetic in r²SCAN, unlike the real metal; the moments lower that metal by about 8 meV per Sr atom) and fcc Ir."], "values": {"formation_energy_eV_per_atom": -0.16, "energy_above_hull_meV_per_atom": 106, "cohesive_energy_eV_per_atom": 3.73, "band_gap_eV": 0.0, "states_at_fermi_level_per_eV_per_atom": 0.51, "unenhanced_sommerfeld_coefficient_mJ_per_K2_per_mol_of_atoms": 1.21, "density_g_per_cm3": 6.4, "volume_Å3_per_atom": 31.8, "magnetic_order": "none", "formation_energy_with_spin_orbit_eV_per_atom": -0.138, "band_gap_with_spin_orbit_eV": 0.0, "states_at_fermi_level_with_spin_orbit_per_eV_per_atom": 0.56, "dimensions_of_bonding": 3, "is_polar": false, "nearest_neighbours_Å": {"Ir–Ir": 2.55, "Sr–Ir": 3.07}, "neighbours": {"Sr1": "5 Ir (2 at 3.14, 2 at 3.22 and 1 at 3.67 Å) and 7 Sr at 3.67 to 3.98 Å", "Sr2": "3 Ir (2 at 3.07 and 1 at 3.37 Å) and 7 Sr at 3.50 to 3.97 Å", "Ir": "1 Ir at 2.55 Å and 8 Sr at 3.07 to 3.67 Å"}, "lowest_mixture_of_other_formulas": [{"formula": "SrIr", "space_group": "P6_3/mmc", "share_of_atoms": 0.533, "formation_energy_eV_per_atom": -0.361, "structure_is_by_analogy": true}, {"formula": "Sr6Ir", "space_group": "Pnma", "share_of_atoms": 0.467, "formation_energy_eV_per_atom": -0.158, "structure_is_from": "Alexandria"}], "energy_above_that_mixture_meV_per_atom": 106}, "structure": {"cell": {"a": 11.898, "b": 4.542, "c": 8.512, "beta": 123.93}, "sites": [["Sr", "4i", 0.0846, 0, 0.3741], ["Sr", "4i", 0.3071, 0, 0.9028], ["Ir", "4i", 0.3821, 0, 0.3473]], "relaxed_in": "r²SCAN", "before_relaxation": {"source": "a calculated one from the Alexandria database", "space_group": "C2/m", "cell": {"a": 11.949, "b": 4.554, "c": 8.533, "beta": 124.06}, "sites": [["Sr", "4i", 0.0844, 0, 0.3735], ["Sr", "4i", 0.3101, 0, 0.9063], ["Ir", "4i", 0.3807, 0, 0.345]]}}, "notes_on_the_results": {"notes": ["Another structure of this formula, one from the Materials Project in space group Fm-3m, lies 50 meV per atom above the crystal.", "No lower state came from starting with parallel or opposed spins."]}, "run_times": {"relaxation_and_ground_state": ["The learned potential PET-MAD, first guess at the structure, which DFT may not use (6 atoms): 17 s on 4 vCPUs (AMD EPYC).", "Our DFT code, r²SCAN single point, 8 runs (6 atoms): from 11 s (192 k-points, light settings) to 48 s (180 k-points, spin-polarised, light settings) on 4 vCPUs (Intel Xeon), summing to 3.3 min.", "Our DFT code, r²SCAN single point, 4 runs (12 atoms, spin-polarised, light settings): from 10 s (90 k-points) to 23 s (96 k-points) on 16 vCPUs (Intel Xeon), summing to 59 s.", "Our DFT code, r²SCAN relaxation (6 atoms, 200 k-points, 5 steps): 13 s on 16 vCPUs (Intel Xeon).", "Our DFT code, r²SCAN single point with band energies (6 atoms, 240 k-points, bands at 315 k-points): 6 s on 16 vCPUs (AMD EPYC).", "Our DFT code, r²SCAN single point with density of states (6 atoms, 108 k-points, 864-point k-mesh for the density of states): 10 s on 16 vCPUs (Intel Xeon).", "Our DFT code, r²SCAN+SOC single point with density of states (6 atoms, 108 k-points, 864-point k-mesh for the density of states): 31 s on 16 vCPUs (Intel Xeon).", "Together these used 46 vCPU-minutes."]}}